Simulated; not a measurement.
{"formula": "Ag5Zn", "space_group": "Cm", "property": "Bader charges", "method": {"name": "r²SCAN, with Bader's analysis of the density", "program": "our DFT code", "known_error": "In our tests on over 100 crystals, our DFT code's and VASP's mean charges of an element differed by 0.01 e in the median, and by about 0.3 e at most, in perchlorates, where our DFT code's match a calculation with all the electrons."}, "notes": ["Sites are numbered by element in the order of the structure's list, and are given only where an element's atoms differ by 0.05 e or more.", "A Bader charge is not an oxidation state: in a salt it's usually smaller, and in an alloy it also counts how the atoms share the space.", "Our own script averages the atoms' charges, and gives any maximum of the density on a bond between two like atoms of a non-metal or metalloid to those atoms.", "Electrons between the atoms, as in an electride, count as an atom's unless the density has a maximum there."], "structure": {"cell": {"a": 10.582, "b": 2.92, "c": 6.789, "beta": 106.67}, "sites": [["Ag", "2a", 0, 0, 0], ["Ag", "2a", 0.0418, 0, 0.6056], ["Ag", "2a", 0.3216, 0, 0.6774], ["Ag", "2a", 0.3726, 0, 0.2574], ["Ag", "2a", 0.6601, 0, 0.3361], ["Zn", "2a", 0.7103, 0, 0.935]], "relaxed_in": "r²SCAN", "starting_structure": "a calculated one from the Alexandria database"}, "values": {"mean_charges_e": {"Ag": -0.06, "Zn": 0.29}, "charges_of_unlike_sites_e": {"Ag1": -0.08, "Ag2": -0.06, "Ag3": -0.06, "Ag4": -0.07, "Ag5": -0.02}, "mean_basin_volumes_Å3": {"Ag": 17.3, "Zn": 13.9}}, "ground_state": {"method": "r²SCAN", "program": "our DFT code", "energy_above_hull_meV_per_atom": 13, "magnetic_order": "none"}, "run_times": {"this_property": ["Our DFT code, r²SCAN single point with Bader charges (6 atoms, 972 k-points): 1.7 min on 4 vCPUs (Intel Xeon)."]}}